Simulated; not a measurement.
{"formula": "Ti3W", "space_group": "Fm-3m", "property": "lattice thermal conductivity", "of": {"temperature_K": 300}, "method": {"name": "the phonons' Boltzmann equation with three-phonon, four-phonon and isotope scattering but none by electrons or spins, and wave-like tunnelling between branches, on forces from r²SCAN", "program": "The DFT code, phono3py 4.13 and FourPhonon 1.3, with our own scripts for the force constants", "known_error": "In our test on six metals, against the lattice's part in published calculations that have the electrons' scattering, three came within 15% and three were about 2 to 4 times too high, and four carbides and nitrides that we checked for their high values were 4 to 9 times too high."}, "notes": ["The conductivity is the ordered model's. Scattering by disorder is left out, so the disordered alloy's may be several times lower, above all where it mixes unlike masses.", "The conductivity is a mean over directions, for the perfect lattice as it is at 0 K, whether or not that survives to this temperature.", "The force constants were fitted to the forces in 72 randomly displaced supercells, without the long-range forces of Born charges, which need a gap.", "The forces are those of the ferromagnetic state that was calculated, at 0 K. Heat that the spins carry is left out, and so is their scattering of phonons. That scattering would lower the lattice's part, above all where the spins are disordered.", "In r²SCAN the crystal has no gap, or one of under 0.1 eV. Heat that electrons carry, which is most of a good metal's, is left out, and so is their scattering of phonons. In our test, InAs, InSb and black phosphorus, whose calculated gaps are under 0.1 eV, came within 13% of their measured conductivities. Cu, TiC and θ-TaN came within 15% of the lattice's part in published calculations that have that scattering, but W was 4 times as high. Al was about 2 to 3.5 times as high as published even without it. TiN, HfN, TaC and NbC, which were checked for their high values, were 4 to 9 times as high as published lattice parts.", "The strongest bonds set the cubic forces' share, which says little of a loosely held atom.", "The carriers' medians are weighted by the heat that each mode carries, and that of the free path needn't be the product of the other two. These medians follow whichever modes still carry the heat, so more scattering can raise them.", "Branches are counted from the lowest at each wavevector.", "The phonons' mesh has 3,375 wavevectors, and a listed mode's share of the heat is that of all its equivalent wavevectors together. The modes nearest Γ also stand for the longer waves that the mesh misses, so their shares, and those of the lowest frequencies, depend on the mesh.", "Tunnelling between branches is in the conductivity, and is left out of the shares of the heat and of the medians. Tunnelling isn't calculated again for any figure in grains, with one isotope or without four-phonon scattering.", "The grains' walls are taken to scatter every phonon.", "The heat capacity and the diffusivity too are the vibrations' alone.", "The supercells' electrons are smeared by 0.2 eV, which weakens any anomaly that comes from the Fermi surface.", "Wavevectors q are in the reciprocal axes of the conventional cell.", "The values leave out spin–orbit coupling.", "The remaining notes are on the crystal's structure and ground state.", "r²SCAN can give a metal moments that are too large, or that the real one lacks, and can choose the wrong order."], "caution": "Some of these results are doubtful; see the notes after them.", "values": {"conductivity_W_per_m_K": 6.0, "isotopically_pure_conductivity_W_per_m_K": 6.1, "conductivity_in_100_nm_grains_W_per_m_K": 5.1, "lattice_thermal_diffusivity_mm2_per_s": 2.5, "isochoric_heat_capacity_MJ_per_m3_K": 2.38, "heat_carriers": {"median_free_path_nm": 8.6, "median_speed_km_per_s": 2.1, "median_lifetime_ps": 5.2, "percent_of_heat_capacity_that_carries_half_the_heat": 10}, "frequency_below_which_heat_is_carried_cm-1": {"50%": 75, "90%": 171}, "percent_of_heat_by_frequency_cm-1": {"0 to 25": 4, "25 to 50": 19, "50 to 75": 26, "75 to 100": 20, "100 to 125": 13, "125 to 150": 5, "150 to 175": 2, "175 to 200": 3, "200 to 225": 3, "over 225": 3}, "percent_of_heat_by_branch": {"1": 16, "2": 24, "3": 24, "4": 10, "5": 7, "6": 7, "7 to 12": 10}, "modes_that_carry_the_most_heat": [{"branch": 3, "at": "q = (1/15, 1/15, 1/15)", "equivalent_wavevectors": 8, "frequency_cm-1": 29, "speed_km_per_s": 4.6, "lifetime_ps": 51, "percent_of_heat": 5.0}, {"branch": 3, "at": "q = (2/15, 0, 0)", "equivalent_wavevectors": 6, "frequency_cm-1": 33, "speed_km_per_s": 4.4, "lifetime_ps": 44, "percent_of_heat": 2.9}, {"branch": 3, "at": "q = (1/5, 1/15, 1/15)", "equivalent_wavevectors": 24, "frequency_cm-1": 51, "speed_km_per_s": 3.7, "lifetime_ps": 13, "percent_of_heat": 1.7}, {"branch": 3, "at": "q = (2/15, 2/15, 0)", "equivalent_wavevectors": 12, "frequency_cm-1": 45, "speed_km_per_s": 3.9, "lifetime_ps": 17, "percent_of_heat": 1.4}, {"branch": 2, "at": "q = (1/3, 1/5, 1/15)", "equivalent_wavevectors": 48, "frequency_cm-1": 39, "speed_km_per_s": 2.3, "lifetime_ps": 7.5, "percent_of_heat": 0.7}, {"branch": 2, "at": "q = (2/5, 4/15, 2/15)", "equivalent_wavevectors": 48, "frequency_cm-1": 49, "speed_km_per_s": 2.5, "lifetime_ps": 6.5, "percent_of_heat": 0.7}, {"branch": 2, "at": "q = (1/15, 1/15, 1/15)", "equivalent_wavevectors": 8, "frequency_cm-1": 11, "speed_km_per_s": 1.8, "lifetime_ps": 48, "percent_of_heat": 0.7}, {"branch": 1, "at": "q = (1/15, 1/15, 1/15)", "equivalent_wavevectors": 8, "frequency_cm-1": 11, "speed_km_per_s": 1.8, "lifetime_ps": 48, "percent_of_heat": 0.7}], "heat_capacity_weighted_anharmonic_linewidth_percent_of_frequency": 2.0, "cubic_forces_at_classical_thermal_displacements_percent_of_harmonic": 16, "four_phonon_percent_of_heat_carrying_phonons_scattering": 5, "tunnelling_percent_of_conductivity": 4}, "structure": {"cell": {"a": 6.418}, "sites": [["Ti", "4a", 0, 0, 0], ["Ti", "8c", 0.25, 0.25, 0.25], ["W", "4b", 0.5, 0.5, 0.5]], "relaxed_in": "r²SCAN", "starting_structure": "an ordered model of a disordered alloy, made by putting other elements into a structure from the Materials Project or the Crystallography Open Database and relaxing it with the learned potential PET-OMat"}, "ground_state": {"method": "r²SCAN", "program": "dft", "energy_above_hull_meV_per_atom": 81, "magnetic_order": "ferromagnetic"}, "notes_on_the_results": {"notes": ["The conductivity would be 5% higher without four-phonon scattering, and 2% lower in the relaxation-time approximation.", "Our own correction for the longest sound waves, which phono3py's mesh samples poorly, gives 5% of the conductivity.", "The fitted force constants give no imaginary phonon.", "Its harmonic spectrum, by frozen waves, leaves it unsettled whether any mode is imaginary.", "The remaining notes are on the crystal's structure and ground state.", "Another structure of this formula, one from Alexandria in space group P2_1/m, lies 12 meV per atom below the crystal."]}, "run_times": {"this_property": ["Drawing of randomly displaced supercells: 1 s on 4 vCPUs (Intel Xeon).", "r²SCAN single point, 76 runs (spin-polarised): from 21 s (16 atoms, 72 k-points) to 3.6 min (24 atoms, 72 k-points) on 16 vCPUs, summing to 90 min.", "phono3py and FourPhonon, phonon Boltzmann transport with three-phonon scattering and randomly sampled four-phonon processes, after a fit of force constants to given forces (4 atoms, 3,375 three-phonon q-points): 2.2 min on 16 vCPUs (AMD EPYC).", "Together these used 25 vCPU-hours."]}}